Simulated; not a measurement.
{"formula": "C13H12N2O2", "space_group": "P-1", "property": "band gap", "method": {"name": "HSE06, without phonons or spin–orbit coupling, but for the values that name the coupling", "program": "dft", "known_error": ""}, "notes": ["HSE06's band edges were sought on its k-mesh, at points where the ground state's bands lie at or near their edges, and where its own levels pointed to a narrower gap. So a place that symmetry doesn't fix is usually taken from those bands, and is only rough.", "Coordinates of k are in the reciprocal axes of the conventional cell."], "caution": "The crystal's structure or ground state is in some doubt; see the notes after the results.", "structure": {"cell": {"a": 6.46, "b": 8.781, "c": 10.61, "alpha": 114.58, "beta": 95.46, "gamma": 100.9}, "sites": [["C", "2i", -0.0071, 0.0923, 0.2266], ["C", "2i", 0.0529, 0.2461, 0.3385], ["C", "2i", 0.1495, -0.0189, 0.2146], ["C", "2i", 0.1642, 0.8123, 0.3616], ["C", "2i", 0.1932, 0.9707, 0.3529], ["C", "2i", 0.2542, 0.1275, 0.4674], ["C", "2i", 0.263, 0.278, 0.4324], ["C", "2i", 0.2865, 0.3881, 0.0762], ["C", "2i", 0.312, 0.1527, 0.6073], ["C", "2i", 0.3666, 0.0884, 0.2051], ["C", "2i", 0.347, 0.669, 0.8986], ["C", "2i", 0.4314, 0.3104, 0.1381], ["C", "2i", 0.438, 0.2632, 0.338], ["H", "2i", -0.0287, 0.3487, 0.3616], ["H", "2i", 0.097, 0.8543, 0.1242], ["H", "2i", 0.1463, 0.9543, 0.857], ["H", "2i", 0.1313, 0.3711, 0.1078], ["H", "2i", 0.2631, 0.5322, 0.8518], ["H", "2i", 0.2527, 0.7357, 0.8585], ["H", "2i", 0.2673, 0.3266, 0.9614], ["H", "2i", 0.3085, 0.4009, 0.5268], ["H", "2i", 0.3625, 0.7236, 1.0131], ["H", "2i", 0.3594, 0.5261, 0.1162], ["H", "2i", 0.4073, 0.7202, 0.5994], ["H", "2i", 0.4869, 0.0134, 0.1914], ["O", "2i", 0.3306, 0.1311, 0.0918], ["O", "2i", 0.4502, 0.3898, 0.2883], ["N", "2i", 0.1323, 0.6823, 0.3693], ["N", "2i", 0.3627, 0.1781, 0.7235]], "relaxed_in": "r²SCAN+rVV10", "starting_structure": "a measured one from the Crystallography Open Database"}, "values": {"band_gap_eV": 3.51, "gap_type": "indirect", "valence_top_at": "zone-boundary point k = (0.5, −0.5, 0.5)", "conduction_bottom_at": "Γ", "least_direct_gap_eV": 3.58, "least_direct_gap_at": "near k = (−0.22, 0.13, 0.34)", "band_gap_with_spin_orbit_eV": 3.51}, "ground_state": {"method": "r²SCAN+rVV10", "program": "dft", "energy_above_hull_meV_per_atom": 296, "band_gap_eV": 2.5, "magnetic_order": "none"}, "notes_on_the_results": {"notes": ["Spin–orbit coupling doesn't change the gap in r²SCAN on this structure, and so is taken not to change HSE06's.", "The remaining notes are on the crystal's structure and ground state.", "The crystal's relaxation moved far from the starting structure.", "Its volume ends 10% smaller and its cell's b ends 8% shorter than in the measured structure from which it began. The calculation leaves out thermal and zero-point expansion."]}, "run_times": {"this_property": ["HSE06 single point with band energies (58 atoms, 24 k-points, bands at 5 k-points): 36 s on 32 vCPUs (AMD EPYC).", "r²SCAN single point, 2 runs (58 atoms): 7 s (24 k-points) and 14 s (96 k-points) on 16 vCPUs (AMD EPYC).", "r²SCAN single point with band energies, 3 runs (58 atoms, 24 k-points): from 10 s (bands at 15 k-points) to 19 s (bands at 91 k-points) on 16 vCPUs (AMD EPYC), summing to 40 s.", "r²SCAN+SOC single point with band energies (58 atoms, 24 k-points, with a search for the band edges over many further k-points): 24 s on 16 vCPUs (AMD EPYC).", "Together these used 42 vCPU-minutes.", "Of these, the runs added for a study of the band edges with spin–orbit coupling (methods run: r²SCAN, r²SCAN+SOC) used 23 vCPU-minutes.", "A calculation may also rest on runs that weren't added for it."]}}